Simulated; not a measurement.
{"formula": "Ca2MgRhO6", "space_group": "P2_1/c", "property": "magnetic ordering temperature, exchange couplings and magnons", "method": {"name": "r²SCAN linear response, with a classical Monte Carlo", "program": "The DFT code and UppASD 6.0.2", "known_error": "On insulators it came within a fifth of the measured ordering temperature for 10 of 16 in our first test, but within a quarter for only 3 of 11 in a second, where it gave 0.5 to 5 times the measured one."}, "notes": ["These values belong to the calculated collinear order, which may well not be the real one, and another order would have others.", "The spins are turned slightly, with all the electrons free to relax, and the energy is mapped on E = −Σ J e·e over pairs of unit vectors, so a positive J favours parallel spins.", "The response is on a k-mesh of 54 points, with 412 empty bands and a smearing of 0.05 eV.", "The model leaves out anisotropy, which can hold a collinear order against a small gain.", "The Curie–Weiss temperature is much rougher than an ordering temperature, and can have the wrong sign where couplings compete.", "A coupling's neighbours are the number of such pairs that an atom of its first site has, on average.", "With the same couplings, quantum spins S would have mean-field and Curie–Weiss temperatures (S + 1)/S times as large as these classical ones.", "An element's sites are numbered as they come in the structure.", "The remaining notes are on the crystal's structure and ground state.", "r²SCAN can choose the wrong magnetic order, or give one to a crystal that really has none."], "caution": "Some of these results are doubtful; see the notes after them.", "values": {"neel_temperature_K": null, "mean_field_temperature_K": null, "curie_weiss_temperature_K": -194, "model_keeps_the_order": false, "magnon_bandwidth_meV": null, "mean_spins_with_what_they_induce_μB": {"Rh": 2.86}, "chief_couplings": [{"pair": "Rh–Rh", "distance_Å": 5.37, "neighbours": 2, "spins": "opposed", "J_meV": -2.21}, {"pair": "Rh–Rh", "distance_Å": 5.43, "neighbours": 4, "spins": "parallel", "J_meV": -7.08}, {"pair": "Rh–Rh", "distance_Å": 5.43, "neighbours": 4, "spins": "opposed", "J_meV": -3.18}, {"pair": "Rh–Rh", "distance_Å": 5.53, "neighbours": 2, "spins": "opposed", "J_meV": -4.83}, {"pair": "Rh–Rh", "distance_Å": 7.65, "neighbours": 2, "spins": "parallel", "J_meV": 1.23}, {"pair": "Rh–Rh", "distance_Å": 7.71, "neighbours": 2, "spins": "parallel", "J_meV": 1.07}, {"pair": "Rh–Rh", "distance_Å": 7.71, "neighbours": 2, "spins": "parallel", "J_meV": 0.56}]}, "structure": {"cell": {"a": 5.367, "b": 5.535, "c": 9.337, "beta": 124.97}, "sites": [["Ca", "4e", 0.2618, 0.0562, 0.7487], ["Mg", "2a", 0, 0, 0], ["Rh", "2d", 0.5, 0, 0.5], ["O", "4e", 0.1692, 0.0252, 0.258], ["O", "4e", 0.2551, 0.6958, 0.0445], ["O", "4e", 0.3562, 0.2135, 0.0484]], "relaxed_in": "r²SCAN", "starting_structure": "a calculated one from the Alexandria database"}, "ground_state": {"method": "r²SCAN", "program": "dft", "energy_above_hull_meV_per_atom": 23, "magnetic_order": "antiferromagnetic"}, "notes_on_the_results": {"notes": ["In this calculation it is an insulator, with a gap of 0.37 eV. That is judged on a k-mesh, between whose points so narrow a gap may close. The moments on O1 (0.18 μB), O2 (0.19 μB) and O3 (0.18 μB) count as induced, and not as spins.", "All of one atom's couplings add up to: Rh +4.78 meV. In such a sum each counts as positive where it favours this order. The model fades them out between 7 and 14 Å, and each sum is of the faded ones, though the chief couplings are given whole. Pairs that the crystal's symmetry relates have different couplings in this order, which no Heisenberg model on a rigid lattice would give. The couplings are therefore averaged, and then add up to: Rh +20.4 meV. In the model, parallel spins lie 35 meV per spin above this order, with the structure held.", "Cooled in UppASD, the model ends in another collinear order, 6.2 meV per spin below this order. That gain is 37.7% of the cooled state's energy. In that state the Rh–Rh pairs at 5.43 Å that are parallel in this order have a mean cosine of −1.00, and the Rh–Rh pairs at 5.53 Å that are opposed in this order have a mean cosine of +1.00. That is for the averaged couplings. With those that were calculated, a small turn lowers this order's energy markedly, so a canted state or another order may lie lower.", "In a classical Monte Carlo (UppASD) the cooled state orders at 88 K, against 126 K in mean field. Since that state isn't the collinear order that was calculated, neither of its temperatures is given as a value. Couplings from small turns may not hold so far from the calculated order, so they suggest only that turning some spins would lower it.", "In our tests this response put near neighbours' couplings up to about 4 meV too far in favour of the order that it started from. With couplings as weak as these, that can decide whether the order is stable, and raise its temperature and its magnons' energies and speeds.", "The remaining notes are on the crystal's structure and ground state.", "Without a U, the gap in r²SCAN of a compound with moments on an open d shell can be several times too narrow.", "The ground state leaves out spin–orbit coupling, which is strong on Rh, and can change or remove the moments, and with them the order and any gap."]}, "run_times": {"this_property": ["r²SCAN single point (40 atoms, 36 k-points, spin-polarised, light settings): 12 s on 16 vCPUs (AMD EPYC).", "r²SCAN single point with exchange couplings (40 atoms, 54 k-points, spin-polarised): 14 min on 16 vCPUs (AMD EPYC).", "UppASD, classical Heisenberg Monte Carlo temperature scan with the model's ground state (4 spins and 172 couplings per cell, supercells of some thousands of spins): 26 s on 16 vCPUs (Intel Xeon).", "Together these used 4.0 vCPU-hours."]}}